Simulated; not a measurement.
{"formula": "TiW3", "space_group": "Immm", "property": "Bader charges", "method": {"name": "r²SCAN, with Bader's analysis of the density", "program": "our DFT code", "known_error": "In our tests on over 100 crystals, our DFT code's and VASP's mean charges of an element differed by 0.01 e in the median, and by about 0.3 e at most, in perchlorates, where our DFT code's match a calculation with all the electrons."}, "notes": ["Sites are numbered by element in the order of the structure's list, and are given only where an element's atoms differ by 0.05 e or more.", "A Bader charge is not an oxidation state: in a salt it's usually smaller, and in an alloy it also counts how the atoms share the space.", "Our own script averages the atoms' charges, and gives any maximum of the density on a bond between two like atoms of a non-metal or metalloid to those atoms.", "Electrons between the atoms, as in an electride, count as an atom's unless the density has a maximum there.", "The values leave out spin–orbit coupling."], "structure": {"cell": {"a": 3.159, "b": 4.448, "c": 9.016}, "sites": [["Ti", "2a", 0, 0, 0], ["W", "2c", 0.5, 0.5, 0], ["W", "4j", 0.5, 0, 0.2562]], "relaxed_in": "r²SCAN", "starting_structure": "a calculated one, made by putting other elements into a structure from the Materials Project or the Crystallography Open Database and relaxing it with the learned potential PET-OMat"}, "values": {"mean_charges_e": {"Ti": 1.26, "W": -0.42}, "charges_of_unlike_sites_e": {"W1": -0.52, "W2": -0.37}, "mean_basin_volumes_Å3": {"Ti": 9.6, "W": 17.9}}, "ground_state": {"method": "r²SCAN", "program": "our DFT code", "energy_above_hull_meV_per_atom": 23, "magnetic_order": "none"}, "run_times": {"this_property": ["Our DFT code, r²SCAN single point with Bader charges (4 atoms, 3,456 k-points): 32 s on 4 vCPUs (AMD EPYC)."]}}